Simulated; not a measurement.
{"formula": "LaCuO2", "space_group": "R-3m", "property": "lattice thermal conductivity", "of": {"temperature_K": 600}, "method": {"name": "the phonons' Boltzmann equation with three-phonon, four-phonon and isotope scattering, and wave-like tunnelling between branches, on forces from r²SCAN", "program": "The DFT code, phono3py 4.13 and FourPhonon 1.3, with our own scripts for the force constants", "known_error": "In our test of r²SCAN near 300 K on 7 crystals with such strongly damped phonons, it was typically a factor of 1.4 from the measured value, and mostly too low."}, "notes": ["The conductivity is a mean over directions, for the perfect lattice as it is at 0 K, whether or not that survives to this temperature.", "The force constants were fitted to the forces in 108 randomly displaced supercells, with Born charges found by perturbation theory with r²SCAN.", "The strongest bonds set the cubic forces' share, which says little of a loosely held atom.", "The carriers' medians are weighted by the heat that each mode carries, and that of the free path needn't be the product of the other two. These medians follow whichever modes still carry the heat, so more scattering can raise them.", "Branches are counted from the lowest at each wavevector.", "The phonons' mesh has 4,335 wavevectors, and a listed mode's share of the heat is that of all its equivalent wavevectors together. The modes nearest Γ also stand for the longer waves that the mesh misses, so their shares, and those of the lowest frequencies, depend on the mesh. The four-phonon rates are sampled at random, so the lifetime and share of a mode that is scattered mostly that way can be far off.", "Tunnelling between branches is in the conductivity, and is left out of the shares of the heat and of the medians. Tunnelling isn't calculated again for any figure in grains, with one isotope or without four-phonon scattering.", "The grains' walls are taken to scatter every phonon.", "Wavevectors q are in the reciprocal axes of the conventional cell.", "The remaining notes are on the crystal's structure and ground state.", "r²SCAN binds monovalent Cu in oxides too weakly against divalent Cu and the metal, by about 0.1 eV for each Cu atom in our test against measurement. So it makes Cu₂O unstable against CuO and Cu, though the real one is stable.", "r²SCAN puts Cu's and Ag's filled d levels too high, so such a compound's gap is typically 0.8 to 1.5 eV too narrow, and can close."], "caution": "Some of these results are doubtful; see the notes after them.", "values": {"conductivity_W_per_m_K": 6.0, "conductivity_by_axis_W_per_m_K": {"a": 5.2, "b": 5.2, "c": 7.4}, "isotopically_pure_conductivity_W_per_m_K": 6.0, "conductivity_in_100_nm_grains_W_per_m_K": 3.4, "lattice_thermal_diffusivity_mm2_per_s": 2.7, "isochoric_heat_capacity_MJ_per_m3_K": 2.18, "heat_carriers": {"median_free_path_nm": 65, "median_speed_km_per_s": 2.9, "median_lifetime_ps": 19, "percent_of_heat_capacity_that_carries_half_the_heat": 0.49}, "frequency_below_which_heat_is_carried_cm-1": {"50%": 38, "90%": 114}, "percent_of_heat_by_frequency_cm-1": {"0 to 20": 10, "20 to 40": 43, "40 to 60": 21, "60 to 80": 11, "80 to 100": 4, "100 to 120": 2, "120 to 140": 3, "140 to 160": 2, "over 160": 5}, "percent_of_heat_by_branch": {"1": 31, "2": 37, "3": 21, "4": 3, "5": 4, "6": 1, "7 to 12": 3}, "modes_that_carry_the_most_heat": [{"branch": 3, "at": "q = (0, 0, 1/5)", "equivalent_wavevectors": 2, "frequency_cm-1": 24, "speed_km_per_s": 6.1, "lifetime_ps": 240, "percent_of_heat": 5.6}, {"branch": 3, "at": "q = (1/17, 0, 0)", "equivalent_wavevectors": 6, "frequency_cm-1": 32, "speed_km_per_s": 5.3, "lifetime_ps": 59, "percent_of_heat": 4.7}, {"branch": 2, "at": "q = (0, 1/17, 1/5)", "equivalent_wavevectors": 6, "frequency_cm-1": 20, "speed_km_per_s": 3.6, "lifetime_ps": 160, "percent_of_heat": 4.6}, {"branch": 2, "at": "q = (1/17, 0, 1/5)", "equivalent_wavevectors": 6, "frequency_cm-1": 21, "speed_km_per_s": 3.4, "lifetime_ps": 140, "percent_of_heat": 3.7}, {"branch": 2, "at": "q = (1/17, 0, 0)", "equivalent_wavevectors": 6, "frequency_cm-1": 17, "speed_km_per_s": 2.9, "lifetime_ps": 130, "percent_of_heat": 3.1}, {"branch": 3, "at": "q = (0, 1/17, 1/5)", "equivalent_wavevectors": 6, "frequency_cm-1": 37, "speed_km_per_s": 5.1, "lifetime_ps": 44, "percent_of_heat": 2.5}, {"branch": 3, "at": "q = (1/17, 0, 1/5)", "equivalent_wavevectors": 6, "frequency_cm-1": 35, "speed_km_per_s": 4.8, "lifetime_ps": 48, "percent_of_heat": 2.5}, {"branch": 1, "at": "q = (1/17, 1/17, 1/5)", "equivalent_wavevectors": 12, "frequency_cm-1": 24, "speed_km_per_s": 3.8, "lifetime_ps": 33, "percent_of_heat": 1.7}], "heat_capacity_weighted_anharmonic_linewidth_percent_of_frequency": 6.3, "cubic_forces_at_classical_thermal_displacements_percent_of_harmonic": 28, "four_phonon_percent_of_heat_carrying_phonons_scattering": 29, "tunnelling_percent_of_conductivity": 3}, "structure": {"cell": {"a": 3.853, "c": 16.889}, "sites": [["La", "3a", 0, 0, 0], ["Cu", "3b", 0, 0, 0.5], ["O", "6c", 0, 0, 0.3937]], "relaxed_in": "r²SCAN", "starting_structure": "a measured one from the Crystallography Open Database"}, "ground_state": {"method": "r²SCAN", "program": "dft", "energy_above_hull_meV_per_atom": 19, "magnetic_order": "none"}, "notes_on_the_results": {"notes": ["The conductivity would be 54% higher without four-phonon scattering, and 2% lower in the relaxation-time approximation.", "Our own correction for the longest sound waves, which phono3py's mesh samples poorly, gives 12% of the conductivity.", "At 600 K its phonons are strongly damped. Heat then also shifts their frequencies, which is left out, and can change the value by a third or more.", "A separate calculation of its harmonic spectrum, by frozen waves, found no imaginary mode at its own wavevectors."]}, "run_times": {"this_property": ["Drawing of randomly displaced supercells: 1 s on 4 vCPUs (Intel Xeon).", "r²SCAN single point, 108 runs: from 7 s (16 atoms, 2×2×2 k-mesh) to 23 s (32 atoms, 2×2×2 k-mesh) on 4 vCPUs, summing to 24 min.", "r²SCAN single point, 4 runs (32 atoms, 18 k-points): 13 to 18 s each on 16 vCPUs (AMD EPYC), summing to 61 s.", "r²SCAN DFPT permittivity and Born charges with their ground state (4 atoms, 196 k-points, 196-point k-mesh for the density and further k-points of its own for the field's response): 17 s on 4 vCPUs (AMD EPYC).", "phono3py and FourPhonon, phonon Boltzmann transport with three-phonon scattering and randomly sampled four-phonon processes, after a fit of force constants to given forces (4 atoms, 4,335 three-phonon q-points): 2.9 min on 16 vCPUs (AMD EPYC).", "Together these used 2.7 vCPU-hours."]}}